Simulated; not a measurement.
{"formula": "Ti6NbIr5", "space_group": "Cmmm", "property": "orbital make-up of the electronic states", "method": {"name": "r²SCAN, with Löwdin's projections of the states", "program": "our DFT code", "known_error": "In our tests on 61 crystals, our DFT code and VASP agreed within 0.05 eV on a centre and 1 point on a share nine times in ten, but another choice of orbitals often changes a share by 10 to 60% of itself, and typically moves a centre by 0.1 eV, or by 0.3 for an early metal's d and 0.7 for a metal's p."}, "notes": ["Our DFT code projects the states on free atoms' orbitals, made orthogonal by Löwdin's method, and our own script averages over energy, so counts and shares are approximate.", "A shell's centre is the mean energy of the middle 80% of its filled states, over all its element's atoms, and its marks are the means around their 10% and 90% points. Its count includes its share of the bonds, so a formally empty shell has one too.", "Energies are from the Fermi level, and states are counted down to −12 eV, or −17 for Ti 3d and Nb 4d. A shell may have gaps between its marks, so its centre is a mean and needn't be a level. Weight in a distant band can pull a mark far out, and the centre too.", "Densities of states are of both spins, and are converged to about 5%, except beside narrow peaks and in dips. Those at the Fermi level are averaged over about 0.1 eV, so beside a steep edge they take in its tail.", "The rest of the states lies in shells that aren't named, such as most elements' outer s, or in no orbital, as between the atoms. Most metals' empty p shells aren't projected on, so their neighbours' counts and shares take in part of that weight.", "These states are calculated without spin–orbit coupling, which would split Ir 5d."], "caution": "The crystal's structure or ground state is in some doubt; see the notes after the results.", "values": {"filled_shells": {"Ti 3d": {"electrons_per_atom": 2.8, "centre_eV": -2.85, "lower_mark_eV": -5.3, "upper_mark_eV": -0.7}, "Nb 4d": {"electrons_per_atom": 4.7, "centre_eV": -1.97, "lower_mark_eV": -4.8, "upper_mark_eV": -0.7}, "Ir 5d": {"electrons_per_atom": 8.0, "centre_eV": -3.89, "lower_mark_eV": -5.4, "upper_mark_eV": -2.1}}, "states_at_the_fermi_level_per_eV_per_atom": 0.49, "mean_states_per_eV_per_atom_in_ranges_from_the_fermi_level": {"−1.5 to 0 eV": 0.63, "−0.3 to 0 eV": 0.4, "0 to 0.3 eV": 0.79, "0 to 1.5 eV": 1.48}, "shares_at_the_fermi_level_percent": {"Ti 3d": 53, "Ir 5d": 30, "Nb 4d": 4, "the rest": 13}, "states_at_the_fermi_level_per_eV_per_atom_of_its_element": {"Ti 3d": 0.52, "Nb 4d": 0.22, "Ir 5d": 0.35}}, "structure": {"cell": {"a": 4.331, "b": 12.996, "c": 6.433}, "sites": [["Ti", "4k", 0, 0, 0.2478], ["Ti", "8n", 0, 0.3333, 0.2471], ["Nb", "2b", 0.5, 0, 0], ["Ir", "2c", 0.5, 0, 0.5], ["Ir", "4i", 0, 0.1696, 0], ["Ir", "4j", 0, 0.1671, 0.5]], "relaxed_in": "r²SCAN", "starting_structure": "a calculated one from the Alexandria database"}, "ground_state": {"method": "r²SCAN", "program": "our DFT code", "energy_above_hull_meV_per_atom": 10, "magnetic_order": "none"}, "notes_on_the_results": {"notes": ["Within 1.5 eV of the Fermi level the density of states, per eV and atom and averaged over about 0.1 eV, is highest (1.89) at +1.30 eV. Within 1.5 eV of the Fermi level it is lowest (0.37) at −0.35 eV.", "The remaining notes are on the crystal's structure and ground state.", "The crystal lies 10 meV per atom above another structure of this formula, one built by analogy with a form of Ti₆NbRh₅, in space group Immm."]}, "run_times": {"this_property": ["Our DFT code, r²SCAN single point with density of states (12 atoms, 486 k-points, 2,560-point k-mesh for the density of states): 49 s on 16 vCPUs (AMD EPYC)."]}}